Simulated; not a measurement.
{"formula": "CaV4O10", "space_group": "Pmm2", "property": "magnetic ground state among collinear orders", "method": {"name": "r²SCAN", "program": "dft", "known_error": "On oxides and halides that come out as metals without a U in our tests, it told rightly whether a magnet has a net moment or is an antiferromagnet in 25 of 44, and gave moments to 32 of 38 that have no magnetic order. Its competing phases and elements may have used any of our builds. Put on one zero, their energies agreed within 0.13 meV per atom in nine of ten, but about one magnetic run in fifty ended in another state."}, "notes": ["The moments are spins alone, and a site's is that within a sphere whose radius is about 0.4 of its atom's shortest bond.", "A label such as V1 counts that element's sites, in the structure's order.", "Plain r²SCAN's moments in the antiferromagnetic metals that we tested were about right where the measured ones are large, but 1 to 2 μB too high where those are about 2 μB or less. Plain r²SCAN also gives moments, small or large, to many metals that have no magnetic order.", "Without a U, r²SCAN can turn an insulating oxide or halide with moments into a metal."], "caution": "Some of these results are doubtful; see the notes after them.", "values": {"magnetic_order": "antiferromagnetic", "kind_of_order_is_decided_in_this_method": false, "net_moment_μB_per_formula_unit": 0.0, "site_moments_μB": {"V1": [0.19, -0.19], "V2": [0.54, -0.54], "O1": [0.06, -0.06], "O5": [0.06, -0.06]}, "list_of_orders": [{"order": "the ground state's order (spins opposed in all of the V2–V2 pairs at 3.51 Å, none at 4.75 Å and none at 7.78 Å)", "energy_meV_per_magnetic_atom": -2.1}, {"order": "spins opposed in all of the V2–V2 pairs at 3.51 Å, all at 4.75 Å and none at 7.78 Å", "energy_meV_per_magnetic_atom": -1.9}, {"order": "parallel spins", "energy_meV_per_magnetic_atom": 0}, {"order": "spins opposed in none of the V2–V2 pairs at 3.51 Å, all at 4.75 Å and none at 7.78 Å", "energy_meV_per_magnetic_atom": 0.2}]}, "structure": {"cell": {"a": 3.585, "b": 11.292, "c": 4.75}, "sites": [["Ca", "1a", 0, 0, 0], ["V", "2g", 0, 0.3487, 0.2234], ["V", "2h", 0.5, 0.1552, 0.4615], ["O", "1b", 0, 0.5, 0.3187], ["O", "1c", 0.5, 0, 0.3141], ["O", "2g", 0, 0.1726, 0.3316], ["O", "2g", 0, 0.3469, 0.8915], ["O", "2h", 0.5, 0.1274, 0.801], ["O", "2h", 0.5, 0.3192, 0.3416]], "relaxed_in": "r²SCAN", "starting_structure": "a calculated one from the Alexandria database"}, "ground_state": {"method": "r²SCAN", "program": "dft", "energy_above_hull_meV_per_atom": 41}, "notes_on_the_results": {"notes": ["By their coarse meshes of k-points, the list's energies can be several meV off.", "Learned potentials relaxed some other structures of this formula and put them higher, and DFT didn't calculate them, so one may still be lower.", "The magnetic order is undecided, since the lowest states are too close to rank with confidence. One of them has a net moment of 2.0 μB per formula unit, and the values are for another. Spins are opposed in all of the V2–V2 pairs at 3.50 Å and in none at 3.59 Å. The spins form (010) layers 3.5 to 7.8 Å apart, two up and two down. The pairs that O bridges at over 140° are V–O–V at 3.42 Å (150°) and 3.59 Å (140°), all parallel.", "This is the lowest state found from 26 collinear starts. The list's distances and energies, per magnetic atom, are from rougher runs with fewer k-points, on the structure relaxed from parallel spins. With the two compared states relaxed and with the full k-points, this state lies 2.5 meV per magnetic atom below parallel spins. The list leaves out further states, from +0.8 up. The atoms that count as magnetic here are half of the V.", "The ground state's Fermi level lies about 0.7 eV above a gap of about 1.7 eV, with 4 electrons between them for every 30 atoms, and about 0.2 eV below a gap of about 0.4 eV, with 2 holes between them for every 30 atoms."]}}